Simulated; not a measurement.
{"formula": "Ba3Dy2P4S16", "space_group": "Pbcn", "property": "the gap in a hybrid made for molecules, with unscreened exchange at long range", "method": {"name": "a long-range corrected hybrid, starting from the crystal as relaxed in r²SCAN", "program": "dft", "settings": {"hybrid": "CAM-B3LYP"}, "run_in": "CAM-B3LYP", "as_run": ["The DFT code calculated the crystal as relaxed in r²SCAN, with no atom moved, in CAM-B3LYP, which has 19% exact exchange at short range and 65% at long range, with parameters fitted to molecules."], "in_general": "CAM-B3LYP (Yanai et al., 2004) and LC-ωPBE (Vydrov and Scuseria, 2006) lack a crystal's screening. Spin–orbit coupling and zero-point motion are left out. Allowing for those, in our tests CAM-B3LYP's gaps were 1 to 3 eV too wide in semiconductors and main-group oxides, and LC-ωPBE's 4 to 5, reaching 5 and 7 with partly filled d shells. CAM-B3LYP was within about 1 eV in alkali halides and alkaline-earth fluorides. The DFT code gives the levels and the moments. Our own scripts find the band edges, taking levels between the k-mesh's points from a like hybrid of shorter range.", "caveats": ["The 4f electrons of Dy are held in the core, so these bands lack their levels, some of which may really lie inside a gap.", "Our PAW files hold the 4f electrons of Dy in the core, as those of a trivalent ion, so its 4f moments and levels are left out unless a method treats that shell by name."]}, "notes": ["The DFT code calculated the crystal as relaxed in r²SCAN, with no atom moved, in CAM-B3LYP, which has 19% exact exchange at short range and 65% at long range, with parameters fitted to molecules.", "The 4f electrons of Dy are held in the core, so these bands lack their levels, some of which may really lie inside a gap."], "values": {"band_gap_by_CAM-B3LYP_in_eV": 6.32}, "structure": {"cell": {"a": 19.276, "b": 10.348, "c": 12.7}, "sites": [["Ba", "4c", 0, 0.117, 0.25], ["Ba", "8d", 0.2271, 0.2106, 0.6083], ["Dy", "8d", 0.0733, 0.372, 0.8875], ["P", "8d", 0.1025, 0.4954, 0.1399], ["P", "8d", 0.131, 0.0632, 0.9515], ["S", "8d", 0.0166, 0.388, 0.0992], ["S", "8d", 0.0322, 0.1201, 0.9149], ["S", "8d", 0.0685, 0.3206, 0.6696], ["S", "8d", 0.1469, 0.07, 0.1121], ["S", "8d", 0.15, 0.1145, 0.3941], ["S", "8d", 0.1517, 0.4341, 0.2694], ["S", "8d", 0.1673, 0.4949, 0.5144], ["S", "8d", 0.1915, 0.2087, 0.8861]], "relaxed_in": "r²SCAN", "starting_structure": "a measured one from the Crystallography Open Database"}, "notes_on_the_results": {"notes": ["Band gap (CAM-B3LYP): 6.32 eV, indirect, from Γ to a point near k = (0.03, 0.27, 0.27). At their nearest, the two edges' k-points lie 0.21 Å⁻¹ apart. The least direct gap is 6.33 eV, at a point near k = (0, 0, 0.17). r²SCAN's own gap is 2.74 eV, and its least direct gap is 2.75 eV. Here k is in the reciprocal axes of the conventional cell."]}, "run_times": {"this_calculation": ["CAM-B3LYP single point (100 atoms, 2 k-points): 16 min on 32 vCPUs (AMD EPYC).", "The DFT code, double-range-separated hybrid single point with band energies (100 atoms, 2 k-points, bands at 2 k-points): 60 min on 32 vCPUs (AMD EPYC).", "Together these used 40 vCPU-hours."]}}